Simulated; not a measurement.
{"formula": "NbOI3", "space_group": "C2", "property": "band gap", "method": {"name": "HSE06, without phonons or spin–orbit coupling, but for the values that name the coupling", "program": "dft", "known_error": "We have no test on such crystals, and in our tests on other compounds of early transition metals HSE06 was usually wider than the measured gap, mostly an edge of absorption, by 0.4 to 1.0 eV."}, "notes": ["HSE06's band edges were sought on its k-mesh, at points where the ground state's bands lie at or near their edges, and where its own levels pointed to a narrower gap. So a place that symmetry doesn't fix is usually taken from those bands, and is only rough.", "The change that spin–orbit coupling makes to the gap is from HSE06 made self-consistent with it.", "Coordinates of k are in the reciprocal axes of the conventional cell."], "structure": {"cell": {"a": 14.592, "b": 3.929, "c": 12.611, "beta": 120.01}, "sites": [["Nb", "4c", 0.1238, 0, 0.1963], ["O", "4c", 0.1176, 0.5421, 0.1869], ["I", "4c", 0.1048, 0.0567, 0.9548], ["I", "4c", 0.1082, 0.0491, 0.3974], ["I", "4c", 0.1671, 0.5501, 0.7093]], "relaxed_in": "r²SCAN+rVV10", "starting_structure": "a calculated one from the Materials Project"}, "values": {"band_gap_eV": 1.53, "gap_type": "indirect", "valence_top_at": "zone-boundary point k = (1, 0, −0.5)", "conduction_bottom_at": "near k = (1, 0.11, 0)", "least_direct_gap_eV": 1.57, "least_direct_gap_at": "near k = (0.72, 0, −0.11)", "band_gap_with_spin_orbit_eV": 1.44, "least_direct_gap_with_spin_orbit_eV": 1.49}, "ground_state": {"method": "r²SCAN+rVV10", "program": "dft", "energy_above_hull_meV_per_atom": 1, "band_gap_eV": 1.0, "band_gap_with_spin_orbit_eV": 0.94, "magnetic_order": "none"}, "run_times": {"this_property": ["HSE06 single point with band energies, 2 runs (10 atoms): 36 s (24 k-points, bands at 3 k-points) and 67 s (54 k-points, bands at 6 k-points) on 16 vCPUs (AMD EPYC).", "HSE06+SOC single point with band energies (10 atoms, 24 k-points, bands at 3 k-points): 3.1 min on 32 vCPUs (AMD EPYC).", "Together these used 2.1 vCPU-hours."]}}